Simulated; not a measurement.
{"formula": "La3FeAlS7", "space_group": "P6_3", "property": "Bader charges", "method": {"name": "r²SCAN, with Bader's analysis of the density", "program": "our DFT code", "known_error": "In our tests on over 100 crystals, our DFT code's and VASP's mean charges of an element differed by 0.01 e in the median, and by about 0.3 e at most, in perchlorates, where our DFT code's match a calculation with all the electrons."}, "notes": ["Sites are numbered by element in the order of the structure's list, and are given only where an element's atoms differ by 0.05 e or more.", "A Bader charge is not an oxidation state: in a salt it's usually smaller, and in an alloy it also counts how the atoms share the space.", "Our own script averages the atoms' charges, and gives any maximum of the density on a bond between two like atoms of a non-metal or metalloid to those atoms.", "The remaining notes are on the crystal's structure and ground state.", "r²SCAN can choose the wrong magnetic order, or give one to a crystal that really has none."], "caution": "The crystal's structure or ground state is in some doubt; see the notes after the results.", "values": {"mean_charges_e": {"La": 1.96, "Fe": 1.08, "Al": 2.35, "S": -1.33}, "charges_of_unlike_sites_e": {"S1": -1.42, "S2": -1.23, "S3": -1.4}, "mean_basin_volumes_Å3": {"La": 20.8, "Fe": 10.8, "Al": 4.9, "S": 28.0}}, "structure": {"cell": {"a": 10.192, "c": 6.09}, "sites": [["La", "6c", 0.1407, 0.3738, 0], ["Fe", "2a", 0, 0, 0.2925], ["Al", "2b", "1/3", "2/3", 0.421], ["S", "2b", "1/3", "2/3", 0.7849], ["S", "6c", 0.0872, 0.2284, 0.5486], ["S", "6c", 0.1014, 0.5815, 0.2765]], "relaxed_in": "r²SCAN", "starting_structure": "a calculated one from the Materials Project"}, "ground_state": {"method": "r²SCAN", "program": "our DFT code", "energy_above_hull_meV_per_atom": 0, "magnetic_order": "antiferromagnetic", "kind_of_order_is_decided_in_this_method": false}, "notes_on_the_results": {"notes": ["The remaining notes are on the crystal's structure and ground state.", "The magnetic order is undecided, since the states that were compared may fill their orbitals differently.", "A distortion to a lower symmetry strains the crystal by up to 0.6% and shifts atoms by up to 0.04 Å, which is averaged out in the structure that is given.", "Without a U, the gap in r²SCAN of a compound with moments on an open d shell can be several times too narrow."]}, "run_times": {"this_property": ["Our DFT code, r²SCAN single point with Bader charges (24 atoms, 80 k-points, spin-polarised): 2.3 min on 16 vCPUs (AMD EPYC)."]}}